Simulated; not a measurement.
{"formula": "CuCr3(PO4)4", "space_group": "Pm", "property": "magnetic ground state among collinear orders", "method": {"name": "r²SCAN+U (U = 1 eV on Cr)", "program": "dft", "known_error": "On oxides and halides with a U in our tests, it told rightly whether a magnet has a net moment or is an antiferromagnet in 158 of 184, missed measured ordered moments by 0.3 μB on average, and gave an order to 10 of 11 that really have none. Its competing phases and elements may have used one too. Put on one zero, their energies agreed within 0.13 meV per atom in nine of ten, but about one magnetic run in fifty ended in another state."}, "notes": ["The moments are spins alone, and a site's is that within a sphere whose radius is about 0.4 of its atom's shortest bond.", "A label such as Cr1 counts that element's sites, in the structure's order.", "r²SCAN binds monovalent Cu in oxides too weakly against divalent Cu and the metal, by about 0.1 eV for each Cu atom in our test against measurement. So it makes Cu₂O unstable against CuO and Cu, though the real one is stable."], "caution": "Some of these results are doubtful; see the notes after them.", "structure": {"cell": {"a": 4.689, "b": 5.628, "c": 9.693, "beta": 90.45}, "sites": [["Cu", "1a", -0.0637, 0, 0.0265], ["Cr", "1a", 0.3207, 0, 0.5295], ["Cr", "1b", 0.4288, 0.5, 0.0697], ["Cr", "1b", 0.8196, 0.5, 0.5683], ["P", "1a", 0.4801, 0, 0.2101], ["P", "1a", 0.7611, 0, 0.7131], ["P", "1b", 0.2545, 0.5, 0.3853], ["P", "1b", 0.9943, 0.5, 0.8884], ["O", "1a", 0.0781, 0, 0.6875], ["O", "1a", 0.1598, 0, 0.1898], ["O", "1a", 0.5475, 0, 0.3633], ["O", "1a", 0.6968, 0, 0.8648], ["O", "1b", 0.0512, 0.5, 0.7354], ["O", "1b", 0.1879, 0.5, 0.2328], ["O", "1b", 0.5724, 0.5, 0.4099], ["O", "1b", 0.6777, 0.5, 0.9148], ["O", "2c", 0.1021, 0.2891, 0.4632], ["O", "2c", 0.1549, 0.2906, 0.9636], ["O", "2c", 0.6293, 0.215, 0.1369], ["O", "2c", 0.6055, 0.2106, 0.6344]], "relaxed_in": "r²SCAN+U (U = 1 eV on Cr)", "starting_structure": "a calculated one from the Alexandria database"}, "values": {"magnetic_order": "ferrimagnetic", "kind_of_order_is_decided_in_this_method": false, "net_moment_μB_per_formula_unit": 7.0, "magnetisation_T": 0.32, "site_moments_μB": {"Cu": -0.94, "Cr1": 2.38, "Cr2": 2.23, "Cr3": 2.39, "O2": -0.11, "O3": -0.04, "O4": -0.07, "O10": -0.09, "O11": -0.1}, "list_of_orders": [{"order": "the ground state's order (spins opposed in all of the Cr2–Cu pairs at 3.66 Å, none of the Cr1–Cr3 pairs at 3.68 Å, none of the Cr2–Cr3 pairs at 5.16 Å and all of the Cr1–Cu pairs at 5.16 Å)", "energy_meV_per_magnetic_atom": -65}, {"order": "spins opposed in all of the Cr2–Cu pairs at 3.66 Å, none of the Cr1–Cr3 pairs at 3.68 Å, none of the Cr2–Cr3 pairs at 5.16 Å and none of the Cr1–Cu pairs at 5.16 Å", "energy_meV_per_magnetic_atom": -61}, {"order": "spins opposed in all of the Cr2–Cu pairs at 3.66 Å, all of the Cr1–Cr3 pairs at 3.68 Å, all of the Cr2–Cr3 pairs at 5.16 Å and all of the Cr1–Cu pairs at 5.16 Å", "energy_meV_per_magnetic_atom": -61}, {"order": "parallel spins", "energy_meV_per_magnetic_atom": 0}]}, "ground_state": {"method": "r²SCAN+U", "program": "dft", "energy_above_hull_meV_per_atom": 41}, "notes_on_the_results": {"notes": ["By their coarse meshes of k-points, the list's energies can be several meV off.", "The magnetic order is undecided, since the lowest states are too close to rank with confidence. One of them has opposed spins and no net moment, and the values are for another. Spins are opposed in all of the Cr2–Cu pairs at 3.66 Å and in none of the Cr1–Cr3 pairs at 3.68 Å.", "This is the lowest state found from 65 collinear starts. The list's distances and energies, per Cu or Cr atom, are from rougher runs with fewer k-points, on one structure close to the final one. With the two compared states relaxed and with the full k-points, this state lies 39 meV per Cu or Cr atom below parallel spins. The list leaves out further states, from −51 up.", "The electrons with a U may settle in several states, and this is the lowest that a search found in this cell.", "The crystal has moments on Cu, which has no U, and in our tests on such compounds so narrow a gap in r²SCAN+U was typically a seventh of HSE06's."]}}